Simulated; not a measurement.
{"formula": "AgInTeSe", "space_group": "Cc", "property": "point defect", "of": {"defect": "Se vacancy"}, "method": {"name": "DD-RSH-CAM supercell at one k-point, with the atoms held where r²SCAN+rVV10 left them after a search in PBEsol, and corrected for its size", "program": "VASP 6.6.1, with our DFT code for the band gap and the permittivities, and pydefect 0.10.1 for the correction", "known_error": "Seven anion vacancies' levels were 0.2 eV from measured ones on average."}, "notes": ["Those differ slightly, which adds to the error of any difference between the runs, and can by itself fail a check.", "VASP then ran DD-RSH-CAM on six of the defect's structures and on the perfect cell, with the atoms held. Those are the states that were stable in r²SCAN or might become so, and the hybrid hasn't tested any other charge. The valence-band top is the perfect cell's highest level, moved by r²SCAN's step from its k-point to the true top, and the gap of 1.2 eV is DD-RSH-CAM's by our DFT code. These values leave out spin–orbit coupling, which narrows the ground state's gap by 0.10 eV. DD-RSH-CAM's share of exact exchange falls from 100% at short range to 11% at long range, which is the inverse of the crystal's electronic permittivity, and is half way between at 0.4 Å.", "The remaining notes are on the crystal's structure and ground state.", "r²SCAN+rVV10 puts Cu's and Ag's filled d levels too high, so such a compound's gap is typically 0.6 to 1.1 eV too narrow, and can close.", "With spin–orbit coupling a gap in r²SCAN+rVV10 is usually too narrow, so it needn't be nearer the real one than the gap without."], "caution": "Some of these results are doubtful; see the notes after them.", "structure": {"cell": {"a": 8.888, "b": 8.899, "c": 7.527, "beta": 125.23}, "sites": [["Ag", "4a", 0, 0.1396, 0], ["In", "4a", 0.0198, 0.383, 0.4984], ["Te", "4a", 0.135, 0.1214, 0.7482], ["Se", "4a", 0.1362, 0.3796, 0.2495]], "relaxed_in": "r²SCAN+rVV10", "starting_structure": "a calculated one from the Open Quantum Materials Database"}, "values": {"host_band_gap_eV": 1.22, "stable_charges": [2, 0, -1], "transition_levels": [{"charges": "+2/0", "above_valence_band_eV": 0.34, "below_conduction_band_eV": 0.88}, {"charges": "0/-1", "above_valence_band_eV": 1.16, "below_conduction_band_eV": 0.06}]}, "ground_state": {"method": "r²SCAN+rVV10", "program": "our DFT code", "energy_above_hull_meV_per_atom": 7, "magnetic_order": "none"}, "notes_on_the_results": {"notes": ["Charges from +2 to −2 were calculated, in a supercell of 48 atoms whose images lie 11.7 Å apart. There, at one mean-value k-point, away from Γ, VASP relaxed 13 defect structures with PBEsol, and then, with r²SCAN+rVV10, the best at each charge that the defect held. A relaxation stops, often at its first step in the second functional, once it is predicted to gain under 4 meV more in the first or 8 meV in the second, and that gain is counted. One that runs out of steps may have up to 50 meV left. The size correction (after Kumagai and Oba) uses a static permittivity of 10.3 to 11.2 by axis, from our DFT code's perturbation theory with r²SCAN. That functional gives this crystal a direct gap of only 0.48 eV, so the permittivity is a rough one, from a coarse k-mesh that avoids the points of high symmetry.", "As the Fermi level rises through the gap, the defect's charge goes from +2 to 0, then −1. (+2/0) lies 0.34 eV above the valence-band top and 0.88 eV below the conduction-band bottom. It takes more than one electron at once (negative U), and there the charge +1 lies 0.43 eV higher. (0/−1) lies 1.16 eV above the valence-band top and 0.06 eV below the conduction-band bottom.", "Counting from the valence-band top, the study from r²SCAN+rVV10's energies, in HSE06's gap of 0.9 eV, has (+2/0) at 0.06 eV; (0/−1) at 0.68 eV. That puts (+2/0) 0.86 eV and (0/−1) 0.25 eV below HSE06's conduction-band bottom.", "At a charge of +2, its 2 nearest In (at first 2.61 Å away) move about 0.85 Å outwards, and its 2 nearest Ag (at first 2.64 Å away) move about 0.75 Å outwards. At a charge of 0, its 2 nearest In (at first 2.61 Å away) move about 0.55 Å inwards, and its 2 nearest Ag (at first 2.64 Å away) move about 0.7 Å outwards. At a charge of −1, with one unpaired electron and 56% of the atoms' spin on two In, one Te and one Se, its 2 nearest In (at first 2.61 Å away) move about 0.5 Å inwards, and its 2 nearest Ag (at first 2.64 Å away) move about 0.9 Å inwards.", "The level (0/−1) lies so near the conduction-band bottom that the charge −1 may not be stable."]}, "run_times": {"this_property": ["Our DFT code, r²SCAN DFPT permittivity and Born charges with their ground state (8 atoms, 180 k-points, further k-points of its own for the field's response): 4.6 min on 16 vCPUs (AMD EPYC).", "Our DFT code, RPA@r²SCAN dielectric matrix at one q-point with its ground state (8 atoms, 2 k-points, 1,014 empty bands, 150 eV screening cutoff): 20 s on 16 vCPUs (Intel Xeon).", "Our DFT code, DD-RSH-CAM single point (8 atoms, 75 k-points): 2.1 min on 16 vCPUs (AMD EPYC).", "Our DFT code, DD-RSH-CAM's screened stand-in single point with band energies (8 atoms, 75 k-points, bands at 1 k-point): 3.1 min on 16 vCPUs (AMD EPYC).", "Our DFT code, r²SCAN single point, 2 runs (8 atoms): 12 s (36 k-points) and 30 s (180 k-points) on 4 vCPUs (AMD EPYC).", "Our DFT code, r²SCAN single point with band energies (8 atoms, 100 k-points, bands at 146 k-points): 18 s on 16 vCPUs (AMD EPYC).", "Our DFT code, r²SCAN single point with band energies (8 atoms, 100 k-points, bands at 5 k-points): 19 s on 4 vCPUs (AMD EPYC).", "Our DFT code, HSE06 single point with band energies (8 atoms, 75 k-points, bands at 1 k-point): 2.7 min on 16 vCPUs (AMD EPYC).", "Our DFT code, HSE06 single point (8 atoms, 75 k-points): 2.3 min on 16 vCPUs (AMD EPYC).", "Our DFT code, r²SCAN single point with band energies (8 atoms, 75 k-points, bands at 4 k-points): 14 s on 4 vCPUs (AMD EPYC).", "Our DFT code, r²SCAN DFPT permittivity and Born charges with their ground state (8 atoms, 32 k-points): 2.3 min on 16 vCPUs (AMD EPYC).", "Our DFT code, r²SCAN DFPT Γ-point phonons with their ground state (8 atoms, 32 k-points): 12 min on 16 vCPUs (AMD EPYC).", "pydefect, finite-size charge corrections, 22 runs: 2 to 4 s each on 4 vCPUs (AMD EPYC), summing to 47 s.", "Its runs, timed or not, include those on the perfect crystal, and the semilocal search for the defect's structures."]}}